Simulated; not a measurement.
{"formula": "LaCo2PN", "space_group": "Cmcm", "property": "plasma frequency and Fermi velocity", "method": {"name": "r²SCAN", "program": "The DFT code and BoltzTraP2 26.3.1", "known_error": "In our tests on 28 metals, its plasma frequencies missed the measured ones by 13% in the median and were mostly too high, most of all in the magnets Fe and FeSn, at 1.7 and 2.6 times the measured."}, "notes": ["BoltzTraP2 interpolated the bands from 1009 irreducible k-points. The sums over the Fermi surface are at 300 K, without spin–orbit coupling. The plasma frequency is Drude's, unscreened. All electrons are taken to have one mean free path λ, which isn't calculated. Correlations that make electrons heavier are left out.", "These are the figures of the magnetic order that is given, and can change much with that order.", "The remaining notes are on the crystal's structure and ground state.", "r²SCAN can give a metal moments that are too large, or that the real one lacks, and can choose the wrong order.", "r²SCAN puts the magnetic metals Cr, Fe and Co too low in energy beside many of their compounds, so this crystal's energy above the hull may be too high."], "caution": "The crystal's structure or ground state is in some doubt; see the notes after the results.", "structure": {"cell": {"a": 3.672, "b": 10.954, "c": 6.835}, "sites": [["La", "4c", 0, 0.4585, 0.25], ["Co", "8f", 0, 0.1739, 0.0526], ["P", "4c", 0, 0.7305, 0.25], ["N", "4a", 0, 0, 0]], "relaxed_in": "r²SCAN", "starting_structure": "a calculated one from the Alexandria database"}, "values": {"plasma_frequency_eV": 2.44, "rms_fermi_velocity_1e5_m_per_s": 2.27, "resistivity_times_mean_free_path_1e-16_ohm_m2": 20.7, "lowest_plasma_frequency_eV": 1.85, "highest_plasma_frequency_eV": 2.99, "resistivity_times_mean_free_path_along_best_axis_1e-16_ohm_m2": 16.1, "resistivity_times_mean_free_path_along_worst_axis_1e-16_ohm_m2": 33.5}, "ground_state": {"method": "r²SCAN", "program": "dft", "energy_above_hull_meV_per_atom": 157, "magnetic_order": "antiferromagnetic"}, "notes_on_the_results": {"notes": ["The plasma frequency is 2.99 eV along a, 2.35 along b and 1.85 along c, with a root mean square of 2.44. On their own k-mesh, these sums have 0.61 states per eV and atom at the Fermi level.", "The resistivity times λ is 16.1 × 10⁻¹⁶ Ω m² along a, 18.8 along b and 33.5 along c, with a harmonic mean of 20.7.", "The remaining notes are on the crystal's structure and ground state.", "Against the structure on which the magnetic orders were first compared, the lowest one's relaxation strains the crystal by up to 1.2% and shifts atoms by up to 0.05 Å."]}, "run_times": {"this_property": ["r²SCAN single point with band energies, 6 runs (10 atoms, 800 k-points, spin-polarised): from 22 s (bands at 504 k-points) to 51 s (bands at 320 k-points) on 16 vCPUs, summing to 3.5 min.", "BoltzTraP2, band interpolation and Boltzmann transport, 3 runs (10 atoms, 10 bands): from 4 s (148 irreducible k-points) to 8 s (1,009 irreducible k-points) on 4 vCPUs (AMD EPYC), summing to 16 s.", "Together these used 56 vCPU-minutes."]}}